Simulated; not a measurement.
{"formula": "CdZn2Te3", "space_group": "Cc", "property": "point defect", "of": {"defect": "Al on Zn's site", "site": ["Zn", "4a", 0.0006, 0.4169, 0.0019]}, "method": {"name": "HSE06 supercell at one k-point, with the atoms held where r²SCAN+rVV10 left them after a search in PBEsol, and corrected for its size", "program": "VASP 6.6.1, with our DFT code for the band gap and the permittivities, and pydefect 0.10.1 for the correction"}, "notes": ["Charges from +1 to −1 were calculated, in a supercell of 48 atoms whose images lie 11.6 Å apart. There, at one mean-value k-point, away from Γ, VASP relaxed 13 defect structures with PBEsol, and then, with r²SCAN+rVV10, the best at each charge that the defect held. A relaxation stops, often at its first step in the second functional, once it is predicted to gain under 4 meV more in the first or 8 meV in the second, and that gain is counted. One that runs out of steps may have up to 50 meV left. The size correction (after Kumagai and Oba) uses a static permittivity of 10.4 to 10.5 by axis. Of two sites it is on the one that is lowest at a charge of +1, by 0.01 eV in PBEsol. Its other charges were started only there, and on another site its levels may differ.", "Only the nearest neighbours are listed, so longer bonds may be left out.", "A shallow level's depth isn't the hybrid's own, since the model takes its mass and permittivity from the study in r²SCAN.", "The remaining notes are on the crystal's structure and ground state.", "The gap in r²SCAN+rVV10 is typically 20 to 30% too narrow, by our tests.", "With spin–orbit coupling a gap in r²SCAN+rVV10 is usually too narrow, so it needn't be nearer the real one than the gap without."], "values": {"host_band_gap_eV": 2.01, "stable_charges": [1, 0], "transition_levels": [{"charges": "+1/0", "above_valence_band_eV": 2.0, "below_conduction_band_eV": 0.01, "kind": "shallow donor"}]}, "structure": {"cell": {"a": 7.614, "b": 13.23, "c": 7.596, "beta": 109.18}, "sites": [["Cd", "4a", 0, 0.086, 0], ["Zn", "4a", 0.0006, 0.4169, 0.0019], ["Zn", "4a", 0.0008, 0.2542, 0.5026], ["Te", "4a", 0.1092, 0.4183, 0.3699], ["Te", "4a", 0.133, 0.2598, 0.8716], ["Te", "4a", 0.1357, 0.0927, 0.3904]], "relaxed_in": "r²SCAN+rVV10", "starting_structure": "a calculated one from the Alexandria database"}, "ground_state": {"method": "r²SCAN+rVV10", "program": "our DFT code", "energy_above_hull_meV_per_atom": 5, "magnetic_order": "none"}, "notes_on_the_results": {"notes": ["VASP then ran HSE06 on three of the defect's structures and on the perfect cell, with the atoms held. Those are the states that were stable in r²SCAN or might become so, and the hybrid hasn't tested any other charge. The valence-band top is the perfect cell's highest level, moved by r²SCAN's step from its k-point to the true top, and the gap of 2.0 eV is HSE06's by our DFT code. These values leave out spin–orbit coupling, which narrows the ground state's gap by 0.27 eV.", "As the Fermi level rises through the gap, the defect's charge goes from +1 to 0. (+1/0) is shallow: no deeper state of its electron was found, and a hydrogen-like model with a calculated band mass of 0.12 free-electron masses binds it by roughly 0.015 eV. No negative state was found to be stable in the gap (though the crossing (+1/−1) lies only 0.21 eV inside the conduction band).", "Counting from the valence-band top, the study from r²SCAN+rVV10's energies, in the same gap, has (+1/0) shallow, about 0.015 eV from the conduction-band bottom by a hydrogen-like model.", "At a charge of +1, it has 4 Te at 2.63 to 2.66 Å, where Zn had 4 Te at 2.64 Å."], "on_the_method": {"known_error": "Twenty donors' levels were 0.13 eV from measured ones on average, but the eight deeper than 0.1 eV were 0.3 off and the worst 1.2."}}, "run_times": {"this_property": ["Our DFT code, r²SCAN single point, 2 runs (12 atoms): 14 s (3×3×3 k-mesh) and 1.9 min (5×5×5 k-mesh) on 4 vCPUs.", "Our DFT code, r²SCAN single point with band energies (12 atoms, 3×3×3 k-mesh, bands at 72 k-points): 14 s on 16 vCPUs (AMD EPYC).", "Our DFT code, r²SCAN single point with band energies (12 atoms, 3×3×3 k-mesh, bands at 5 k-points): 17 s on 4 vCPUs (Intel Xeon Platinum 8488C).", "Our DFT code, HSE06 single point (12 atoms, 3×3×3 k-mesh): 80 s on 16 vCPUs (Intel Xeon).", "Our DFT code, r²SCAN single point with band energies (12 atoms, 4×4×4 k-mesh, bands at 4 k-points): 27 s on 4 vCPUs (Intel Xeon Platinum 8488C).", "Our DFT code, r²SCAN DFPT Γ-point phonons, permittivity and Born charges with their ground state (12 atoms, 36 k-points, 135-point k-mesh for the density and further k-points of its own for the field's response): 2.5 min on 16 vCPUs (AMD EPYC).", "pydefect, finite-size charge corrections, 17 runs: 2 to 3 s each on 4 vCPUs (AMD EPYC), summing to 35 s.", "Its runs, timed or not, include those on the perfect crystal, and the semilocal search for the defect's structures."]}}